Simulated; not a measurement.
{"formula": "TlRuCl6", "space_group": "C2/c", "property": "Bader charges", "method": {"name": "r²SCAN+rVV10, with Bader's analysis of the density", "program": "our DFT code", "known_error": "In our tests on over 100 crystals, our DFT code's and VASP's mean charges of an element differed by 0.01 e in the median, and by about 0.3 e at most, in perchlorates, where our DFT code's match a calculation with all the electrons."}, "notes": ["A Bader charge is not an oxidation state: in a salt it's usually smaller, and in an alloy it also counts how the atoms share the space.", "Our own script averages the atoms' charges, and gives any maximum of the density on a bond between two like atoms of a non-metal or metalloid to those atoms.", "The values leave out spin–orbit coupling.", "The remaining notes are on the crystal's structure and ground state.", "Without a U, the gap in r²SCAN+rVV10 of a compound with moments on an open d shell can be several times too narrow.", "The magnetic orders were compared without spin–orbit coupling, which is strong on Ru, and can change which is lowest.", "r²SCAN+rVV10 can choose the wrong magnetic order, or give one to a crystal that really has none."], "caution": "The crystal's structure or ground state is in some doubt; see the notes after the results.", "values": {"mean_charges_e": {"Tl": 0.87, "Ru": 1.52, "Cl": -0.4}, "mean_basin_volumes_Å3": {"Tl": 25.5, "Ru": 11.9, "Cl": 28.1}}, "structure": {"cell": {"a": 9.68, "b": 8.105, "c": 10.51, "beta": 93.48}, "sites": [["Tl", "4e", 0, 0.5132, 0.25], ["Ru", "4c", 0.25, 0.25, 0], ["Cl", "8f", 0.0332, 0.1748, 0.9207], ["Cl", "8f", 0.1862, 0.2082, 0.2065], ["Cl", "8f", 0.1827, 0.4766, 0.5067]], "relaxed_in": "r²SCAN+rVV10", "starting_structure": "a calculated one from the Alexandria database"}, "ground_state": {"method": "r²SCAN+rVV10", "program": "our DFT code", "energy_above_hull_meV_per_atom": 22, "magnetic_order": "antiferromagnetic"}, "notes_on_the_results": {"notes": ["The remaining notes are on the crystal's structure and ground state.", "The ground state's band edges weren't searched for again with spin–orbit coupling, so its gap with that may be too wide."]}, "run_times": {"this_property": ["Our DFT code, r²SCAN+rVV10 single point with Bader charges (32 atoms, 48 k-points, spin-polarised): 71 s on 16 vCPUs (Intel Xeon)."]}}